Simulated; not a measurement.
{"property": "XPS core-level shifts at a defect", "host": "4H-SiC", "formula": "SiC", "space_group": "P6_3mc", "defect": "P on a site of Si next to an interstitial N", "symbol": "P_Si–N_i(0)", "charge": 0, "series": ["Core-level shifts of N in 4H-SiC", "Core-level shifts of P in 4H-SiC", "Core-level shifts of the host's atoms around a guest on a site of Si next to an interstitial N in 4H-SiC"], "method": "Every value is calculated by DFT, and not measured, in the plane-wave PAW program VASP 6.6.1. The cell has 160 sites, on a lattice from r²SCAN in our DFT code, with one mean-value k-point, a cutoff of 410 eV and the PAW files C, N, P_GW and Si_GW. The start is the lowest state of this charge in an earlier search of many sites, shapes and spins, in r²SCAN and HSE06. Its relaxation is in the meta-GGA r²SCAN, as a closed shell. That state's bonds, charges and core levels are used to choose at most three atoms, within 5.5 Å of the defect. On that structure, r²SCAN, the screened hybrid HSE06 and the GGA PBEsol give each one's binding energy as the difference of two total energies (ΔSCF), without and with a whole core hole. Its electron leaves the cell, the valence electrons relax, and the atoms and the other core electrons are held. The hole has no spin, and there is no spin–orbit coupling. Such an energy holds a constant of the PAW file, so only its shift is given, from a reference in the same supercell. Our own code aligns each cell with the perfect one by its far atoms' core levels, and takes out the potential of a charged defect's images, as Kumagai and Oba's point charges (Phys. Rev. B 89, 195205) in the crystal's calculated static permittivity. Bader charges are from critic2, with the smooth valence density summed in the whole density's basins, so they can differ from all-electron ones. The warm-ups start from neutral atoms' density, which in a charged cell draws a harmless warning from VASP's mixer (BRMIX).", "definitions": "A positive shift is to a higher binding energy. It's that between two peaks of one sample, with one Fermi level, in the limit of few defects. A defect that moves the Fermi level also moves all the peaks together, which isn't counted. A charged defect's own potential is counted, with no screening by free carriers or by a nearby defect of the other sign. The initial-state part is from the Kohn–Sham core level in the ground state, and the screening part is the rest, which is negative where the electrons screen the hole better than at the reference. The final state is the one that an SCF with a closed shell reached, and there are no satellites, widths or intensities. Few atoms lie beside a dilute defect, so a shift doesn't show that its peak could be seen. A small v is a vacancy.", "lab_check": "This method missed its lab check, whose mark was a mean miss of 25%. On 36 shifts of a host's atom with one or two known bonds changed, r²SCAN's mean miss was 0.63 eV, or 56% of the measured shifts' mean size (59% in HSE06 and 52% in PBEsol). Of the 34 that were measured at 0.3 eV or more, it gave 33 the right sign and 1 almost no shift, but it gave the smaller shift of Si–H in silicon the wrong sign. All are lines of O, C, Si, Ge or As, so no metal's line was checked, and none was measured at a lone defect in a bulk crystal. They are of the same bond at a surface, at an interface or in a film, where its strain, screening and charge differ. Our shift was too large in 13 of the 14 where our defect was charged (mostly O–H), and too small in 15 of the 22 where it was neutral. On 6 shifts between two forms of a guest, mostly in heavily doped or implanted samples, r²SCAN's mean miss was 2.55 eV (89%), with every sign right. Most of that miss is from two shifts in SiO₂ between forms of opposite charge, which it made about 2.5 times too large.", "known_error": "In our tests in r²SCAN, a cell about twice as large moved 35 shifts at 16 charged defects by a mean 0.02 eV (1.5% of their mean size) and at most 0.08, and 12 shifts at 6 neutral ones by a mean 0.04 eV (6%) and at most 0.15, at a deep defect in silicon. A cutoff of 600 eV with harder PAW files for the light elements moved 20 shifts by a mean 0.01 eV (0.7%). Like atoms' core levels in the perfect cells differ by up to 0.04 eV, and mostly by under 0.01, so a shift of under 0.1 eV means little. Searching 61 defects again, with three times the random moves, found a lower state at 7 of their 183 stable charges (4%).", "notes": ["In our tests on a few gas molecules, the frozen core of this PAW file for P made P 2p shifts about 8% larger than all-electron ΔSCF's in PySCF."], "lines": [{"line": "N 1s", "atom": "N1", "which": "the defect's own N", "neighbours_in_r²SCAN": "1 C at 1.42 Å, 1 P at 1.57 Å and 1 Si at 1.98 Å", "Bader_charge_in_r²SCAN_e": -1.9, "against": "the line of N_C(+1) in the same crystal", "shift_eV": {"r²SCAN": -1.87, "HSE06": -1.93, "PBEsol": -1.68}, "agreement_between_methods": "The three methods agree on the sign. They span 0.25 eV, or 14% of their mean size.", "parts_in_r²SCAN_eV": {"initial_state": -2.08, "screening": 0.21}, "alignment_and_images_included_in_r²SCAN_eV": -0.29, "reference_sites_in_r²SCAN": [{"neighbours": "4 Si at 1.91 to 1.92 Å", "Bader_charge_e": -2.29}]}, {"line": "P 2p", "atom": "P2", "which": "the defect's own P", "neighbours_in_r²SCAN": "1 N at 1.57 Å and 3 C at 1.79 to 1.81 Å", "Bader_charge_in_r²SCAN_e": 2.66, "against": "the line of P_Si(+1) in the same crystal", "shift_eV": {"r²SCAN": -0.84, "HSE06": -0.84, "PBEsol": -0.81}, "agreement_between_methods": "The three methods agree on the sign. They span 0.03 eV, or 4% of their mean size.", "parts_in_r²SCAN_eV": {"initial_state": -0.9, "screening": 0.06}, "alignment_and_images_included_in_r²SCAN_eV": -0.29, "reference_sites_in_r²SCAN": [{"neighbours": "4 C at 1.82 Å", "Bader_charge_e": 2.33}]}, {"line": "C 1s", "atom": "C3", "which": "the C whose bonds the defect changes most, or one of several such, which is on or near a site of its own, 1.4 Å from the nearest part of the defect", "neighbours_in_r²SCAN": "1 N at 1.42 Å and 3 Si at 1.84 to 1.85 Å", "Bader_charge_in_r²SCAN_e": -1.61, "against": "the line of C on the same kind of site in the perfect crystal", "shift_eV": {"r²SCAN": 0.35, "HSE06": 0.31, "PBEsol": 0.37}, "shift_from_the_mean_line_of_all_its_sites_eV": {"r²SCAN": 0.37, "HSE06": 0.34, "PBEsol": 0.39}, "agreement_between_methods": "The three methods agree on the sign. They span 0.06 eV, or 17% of their mean size.", "parts_in_r²SCAN_eV": {"initial_state": 0.2, "screening": 0.15}, "alignment_and_images_included_in_r²SCAN_eV": 0.04, "reference_sites_in_r²SCAN": [{"share": 0.5, "neighbours": "4 Si at 1.88 to 1.90 Å", "Bader_charge_e": -2.73, "shift_from_the_mean_eV": -0.03}, {"is_this_atom's": true, "share": 0.5, "neighbours": "4 Si at 1.89 Å", "Bader_charge_e": -2.73, "shift_from_the_mean_eV": 0.03}]}], "structure_in_r²SCAN": {"shape": "One N lies between the sites, with 1 C at 1.42 Å, 1 P at 1.57 Å and 1 Si at 1.98 Å. One P lies 0.40 Å from a 4-fold site of Si, with 1 N at 1.57 Å and 3 C at 1.79 to 1.81 Å. Those two atoms are 1.57 Å apart. The site of Si that holds P is of kind 2 of 2, which has 4 C at 1.89 to 1.90 Å in the perfect crystal.", "largest_force_eV_per_Å": 0.01, "triplet_above_the_closed_shell_at_this_structure_and_k_point_eV": 2.8, "nearest_and_most_shifted_atoms": {"columns": "atom, x, y and z (Å from the defect's middle), Bader charge (e), and initial-state shift (eV; C 1s, N 1s, P 2p and Si 2p) from its own site in the perfect crystal, or for one of the defect's own atoms from its reference", "rows": ["N1 -0.004 0.782 0.048 -1.90 -2.08", "P2 0.004 -0.781 -0.048 +2.66 -0.90", "C3 0.016 1.759 -0.987 -1.61 +0.20", "C4 1.498 -1.384 -0.839 -2.54 +0.70", "C5 -1.489 -1.402 -0.838 -2.54 +0.72", "C6 0.008 -0.722 1.765 -2.46 +0.09", "Si7 0.010 1.244 1.971 +2.73 +0.22", "Si8 -1.578 2.385 -0.276 +2.76 -0.24", "Si9 1.607 2.398 -0.281 +2.76 -0.26", "C10 -1.551 2.266 1.613 -2.71 -0.26", "C11 1.574 2.272 1.609 -2.71 -0.22", "Si12 1.555 -3.166 -0.221 +2.74 +0.05", "Si13 -1.553 -3.191 -0.226 +2.73 +0.12", "Si14 0.009 1.406 -2.797 +2.75 -0.15", "Si15 -1.575 -1.427 2.345 +2.77 -0.14", "Si16 1.593 -1.420 2.347 +2.77 -0.14", "Si17 -3.027 -0.427 -0.212 +2.71 +0.26", "Si18 3.046 -0.415 -0.216 +2.71 +0.26", "C19 -1.567 4.129 -0.891 -2.76 -0.32", "C20 1.596 4.141 -0.892 -2.76 -0.31"]}, "references": {"N_C(+1)": "One N lies on a 4-fold site of C, with 4 Si at 1.91 to 1.92 Å. The site of C that holds N is of kind 1 of 2, which has 4 Si at 1.88 to 1.90 Å in the perfect crystal.", "P_Si(+1)": "One P lies on a 4-fold site of Si, with 4 C at 1.82 Å. The site of Si that holds P is of kind 1 of 2, which has 4 C at 1.88 to 1.89 Å in the perfect crystal."}, "primitive_cell_Å": ["3.0779 0.0000 0.0000", "-1.5390 2.6655 0.0000", "0.0000 0.0000 10.0772"], "supercell_matrix": [[0, 4, 0], [2, -1, -1], [-5, -2, 0]], "nearest_image_Å": 12.3}, "run_times": ["r²SCAN relaxation in VASP, with core levels and a triplet's single point, 3 runs (160 to 161 atoms): 224 to 575 s each on 16 vCPUs (AMD EPYC, Intel Xeon).", "r²SCAN relaxation of the perfect cell in VASP, with core levels and Bader charges (160 atoms): 369 s on 16 vCPUs (AMD EPYC).", "r²SCAN single point in VASP, and its Bader charges in critic2, 4 runs (160 to 161 atoms): 148 to 301 s each on 16 vCPUs (AMD EPYC).", "r²SCAN single points without a core hole and with each, in VASP, from a semilocal warm-up, 4 runs (160 to 161 atoms): 234 to 752 s each on 16 vCPUs (AMD EPYC, Intel Xeon).", "HSE06 single point without a core hole, in VASP, from a semilocal warm-up, 4 runs (160 to 161 atoms): 537 to 729 s each on 16 vCPUs (AMD EPYC).", "HSE06 single point with a core hole, in VASP, from a semilocal warm-up, 7 runs (160 to 161 atoms): 435 to 850 s each on 16 vCPUs (AMD EPYC).", "PBEsol single points without a core hole and with each, in VASP, from a semilocal warm-up, 4 runs (160 to 161 atoms): 174 to 421 s each on 16 vCPUs (AMD EPYC).", "PBEsol single point without a core hole, in VASP, from a semilocal warm-up (160 atoms): 72 s on 16 vCPUs (AMD EPYC)."]}